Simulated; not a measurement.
{"formula": "LiN3·H2O", "space_group": "P6_3/mcm", "property": "electric field gradients and quadrupole couplings", "method": {"name": "r²SCAN", "program": "dft", "known_error": "In our tests on 74 crystals, 83 quadrupole couplings of various elements lay typically 10% from the measured ones, and within 25% four times in five, though small ones can be far off."}, "notes": ["The gradients are for atoms at rest. Vzz is the tensor's principal value of largest size. A coupling is the size of eQVzz/h, for the isotope's tabulated quadrupole moment Q (Stone, IAEA, INDC(NDS)-0833, 2021). A site's number counts its element's sites in the structure's order.", "Our tests had no ²H, and no ¹⁴N in a molecule. Where water or a CH₃, NH₃ or NH₄ group turns, a measured coupling is an average, and can be far smaller.", "The remaining notes are on the crystal's structure and ground state.", "r²SCAN makes azides too stable beside N₂. So an azide can seem stable though the real one would release energy by giving off N₂.", "The gap in r²SCAN is typically 20 to 30% too narrow, by our tests."], "values": {"sites": {"Li1": {"Vzz_1e21_V_per_m2": 0.0}, "Li2": {"Vzz_1e21_V_per_m2": 0.033, "asymmetry": 0.0, "isotope": "7Li", "quadrupole_coupling_size_MHz": 0.032, "highest_NQR_line_MHz": 0.016}, "O": {"Vzz_1e21_V_per_m2": -14.2, "asymmetry": 0.79, "isotope": "17O", "quadrupole_coupling_size_MHz": 8.77, "highest_NQR_line_MHz": 2.4}, "N1": {"Vzz_1e21_V_per_m2": -1.38, "asymmetry": 0.1, "Vzz_axis": "at right angles to c (towards a neighbouring N)", "isotope": "14N", "quadrupole_coupling_size_MHz": 0.682, "highest_NQR_line_MHz": 0.528}, "N2": {"Vzz_1e21_V_per_m2": 4.4, "asymmetry": 0.14, "Vzz_axis": "at right angles to c (towards a neighbouring N)", "isotope": "14N", "quadrupole_coupling_size_MHz": 2.18, "highest_NQR_line_MHz": 1.71}, "H": {"Vzz_1e21_V_per_m2": 3.67, "asymmetry": 0.13, "isotope": "2H", "quadrupole_coupling_size_MHz": 0.254, "highest_NQR_line_MHz": 0.199}}}, "structure": {"cell": {"a": 9.173, "c": 5.496}, "sites": [["Li", "2b", 0, 0, 0], ["Li", "4d", "1/3", "2/3", 0], ["O", "6g", 0.1782, 0, 0.25], ["N", "6g", 0.5952, 0, 0.25], ["N", "12j", 0.1475, 0.671, 0.25], ["H", "12j", 0.0987, 0.2908, 0.25]], "relaxed_in": "r²SCAN", "starting_structure": "a measured one from the Crystallography Open Database"}, "ground_state": {"method": "r²SCAN", "program": "dft", "energy_above_hull_meV_per_atom": 230, "magnetic_order": "none"}, "notes_on_the_results": {"notes": ["By Löwdin's projections, N1's p orbital along the axis of Vzz holds 1.12 electrons, and the two across it 1.20 each on average; N2's p orbital along the axis of Vzz holds 1.19 electrons, and the two across it 1.36 each on average. These counts move charge from anions to cations, so they compare only between sites with like neighbours, and to about 0.03 electron. In our tests an imbalance of under 0.2 electron followed the gradient poorly.", "At Li1, Vzz is under 0.005 in size, and is counted as zero."]}, "run_times": {"this_property": ["r²SCAN single point with electric field gradients (42 atoms, 112 k-points): 6 s on 16 vCPUs (AMD EPYC).", "r²SCAN single point (42 atoms, 112 k-points): 7 s on 16 vCPUs (AMD EPYC).", "Together these used 3.5 vCPU-minutes."]}}